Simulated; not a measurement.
{"formula": "Zr3Fe5P4", "space_group": "Pm", "property": "orbital make-up of the electronic states", "method": {"name": "r²SCAN, with Löwdin's projections of the states", "program": "our DFT code", "known_error": "In our tests on 61 crystals, our DFT code and VASP agreed within 0.05 eV on a centre and 1 point on a share nine times in ten, but another choice of orbitals often changes a share by 10 to 60% of itself, and typically moves a centre by 0.1 eV, or by 0.3 for an early metal's d and 0.7 for a metal's p."}, "notes": ["Our DFT code projects the states on free atoms' orbitals, made orthogonal by Löwdin's method, and our own script averages over energy, so counts and shares are approximate.", "A shell's centre is the mean energy of the middle 80% of its filled states, over all its element's atoms, and its marks are the means around their 10% and 90% points. Its count includes its share of the bonds, so a formally empty shell has one too.", "Energies are from the Fermi level, and states are counted down to −12 eV, or −17 for Zr 4d and P 3p. A shell may have gaps between its marks, so its centre is a mean and needn't be a level. Weight in a distant band can pull a mark far out, and the centre too.", "Densities of states are of both spins, and are converged to about 5%, except beside narrow peaks and in dips. Those at the Fermi level are averaged over about 0.1 eV, so beside a steep edge they take in its tail.", "The rest of the states lies in shells that aren't named, such as most elements' outer s, or in no orbital, as between the atoms. Most metals' empty p shells aren't projected on, so their neighbours' counts and shares take in part of that weight.", "The remaining notes are on the crystal's structure and ground state.", "r²SCAN puts the magnetic metals Cr, Fe and Co too low in energy beside many of their compounds, so one that has been made can seem unstable, most of all where that element is among its competing phases.", "In square sheets of Fe in tetrahedra, r²SCAN gives moments that are too large, and often a gap. Real crystals with such sheets are mostly metals, with smaller moments or, as in FeSe and LiFeAs, no magnetic order.", "r²SCAN can give a metal moments that are too large, or that the real one lacks, and can choose the wrong order."], "caution": "The crystal's structure or ground state is in some doubt; see the notes after the results.", "values": {"filled_shells": {"Zr 4d": {"electrons_per_atom": 3.3, "centre_eV": -3.12, "lower_mark_eV": -8.1, "upper_mark_eV": -0.8}, "Fe 3d": {"electrons_per_atom": 6.8, "centre_eV": -2.58, "lower_mark_eV": -5.0, "upper_mark_eV": -0.7}, "P 3p": {"electrons_per_atom": 3.8, "centre_eV": -5.1, "lower_mark_eV": -6.9, "upper_mark_eV": -2.4}}, "states_at_the_fermi_level_per_eV_per_atom": 0.43, "mean_states_per_eV_per_atom_in_ranges_from_the_fermi_level": {"−1.5 to 0 eV": 0.7, "−0.3 to 0 eV": 0.4, "0 to 0.3 eV": 0.52, "0 to 1.5 eV": 0.66}, "shares_at_the_fermi_level_percent": {"Fe 3d": 68, "Zr 4d": 21, "P 3p": 5, "the rest": 6}, "states_at_the_fermi_level_per_eV_per_atom_of_its_element": {"Zr 4d": 0.35, "Fe 3d": 0.69, "P 3p": 0.069}}, "structure": {"cell": {"a": 6.251, "b": 3.671, "c": 7.18, "beta": 92.26}, "sites": [["Zr", "1a", 0, 0, 0], ["Zr", "1a", 0.4882, 0, 0.8477], ["Zr", "1b", 0.5467, 0.5, 0.4809], ["Fe", "1a", 0.3802, 0, 0.2255], ["Fe", "1a", 0.8868, 0, 0.6025], ["Fe", "1b", 0.0504, 0.5, 0.3319], ["Fe", "1b", 0.152, 0.5, 0.7164], ["Fe", "1b", 0.6696, 0.5, 0.1137], ["P", "1a", 0.242, 0, 0.5196], ["P", "1a", 0.7502, 0, 0.2866], ["P", "1b", 0.3041, 0.5, 0.0658], ["P", "1b", 0.7872, 0.5, 0.804]], "relaxed_in": "r²SCAN", "starting_structure": "a guess, made by putting other elements into another crystal's structure, and relaxing or resizing it with learned potentials"}, "ground_state": {"method": "r²SCAN", "program": "our DFT code", "energy_above_hull_meV_per_atom": 70, "magnetic_order": "antiferromagnetic", "kind_of_order_is_decided_in_this_method": false}, "notes_on_the_results": {"notes": ["Within 1.5 eV of the Fermi level the density of states, per eV and atom and averaged over about 0.1 eV, is highest (0.90) at −1.25 eV. Within 1.5 eV of the Fermi level it is lowest (0.37) at −0.20 eV.", "The remaining notes are on the crystal's structure and ground state.", "The magnetic order is undecided, since the lowest states are too close to rank with confidence.", "Against the structure on which the magnetic orders were first compared, the lowest one's relaxation strains the crystal by up to 1.4% and shifts atoms by up to 0.10 Å."]}, "run_times": {"this_property": ["Our DFT code, r²SCAN single point with density of states (24 atoms, 180 k-points, 990-point k-mesh for the density of states, spin-polarised): 13 min on 16 vCPUs (AMD EPYC)."]}}